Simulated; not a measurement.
{"formula": "ZrAl4C4", "space_group": "P-3m1", "property": "shifts of the vibrations at Γ with pressure", "method": {"name": "harmonic modes at Γ, from force constants by perturbation theory in r²SCAN, in cells with 2% less and more volume, with the shape and atoms relaxed", "program": "The DFT code, with our own scripts for the modes and their slopes", "known_error": "In our only test on a metal, Sb, the slope was nearly twice the measured one, while in 14 insulators without moments, half of 62 measured slopes, all under 10 cm⁻¹ per GPa, were met within 0.4."}, "notes": ["A Grüneisen parameter is −d ln ν/d ln V, and a slope is that times the frequency over the bulk modulus, both at zero pressure and 0 K.", "In our tests, two codes' Grüneisen parameters differed by up to 0.15 for lines above 170 cm⁻¹, and mostly by up to 0.4 for those from 90 to 150, and none under 90 was compared. For a line near 90 cm⁻¹ that pressure softens fast, they were −5.9 and −4.4.", "In our tests on 20 non-magnetic metals in r²SCAN, 1.5 times the k-points along each axis changed the highest line's Grüneisen parameter by 3% or less in 18, and by 10 and 14% in the other two.", "The k-points can move a metal's low modes far: in our tests a denser mesh raised one by half in one metal, and made a large imaginary one real in another."], "caution": "Some of these results are doubtful; see the notes after them.", "structure": {"cell": {"a": 3.34, "c": 21.992}, "sites": [["Zr", "2d", "1/3", "2/3", 0.0618], ["Al", "2c", 0, 0, 0.1662], ["Al", "2c", 0, 0, 0.3519], ["Al", "2d", "1/3", "2/3", 0.5452], ["Al", "2d", "1/3", "2/3", 0.7314], ["C", "1a", 0, 0, 0], ["C", "1b", 0, 0, 0.5], ["C", "2c", 0, 0, 0.2542], ["C", "2d", "1/3", "2/3", 0.6323], ["C", "2d", "1/3", "2/3", 0.8747]], "relaxed_in": "r²SCAN", "starting_structure": "a calculated one from the Materials Project"}, "values": {"highest_mode_slope_cm-1_per_GPa": 5.8, "highest_mode_gruneisen_parameter": 1.23, "least_gruneisen_parameter_of_modes_from_50_cm-1": 0.3, "modes": [{"frequency_cm-1": 77, "symmetry": "Eu", "allowed_in": "infrared", "gruneisen_parameter": 0.5, "slope_cm-1_per_GPa": 0.2, "kinetic_energy_and_motion": "Al 44%, Zr 40%, C 17%"}, {"frequency_cm-1": 93, "symmetry": "Eg", "allowed_in": "Raman", "gruneisen_parameter": 1.0, "slope_cm-1_per_GPa": 0.5, "kinetic_energy_and_motion": "Al 62%, C 24%"}, {"frequency_cm-1": 135, "symmetry": "Eg", "allowed_in": "Raman", "gruneisen_parameter": 1.5, "slope_cm-1_per_GPa": 1.1, "kinetic_energy_and_motion": "Zr 73%, Al 19%"}, {"frequency_cm-1": 140, "symmetry": "A2u", "allowed_in": "infrared", "gruneisen_parameter": 1.5, "slope_cm-1_per_GPa": 1.1, "kinetic_energy_and_motion": "Al 44%, Zr 40%, C 17%"}, {"frequency_cm-1": 157, "symmetry": "Eu", "allowed_in": "infrared", "gruneisen_parameter": 0.3, "slope_cm-1_per_GPa": 0.3, "kinetic_energy_and_motion": "Al 74%, C 19%"}, {"frequency_cm-1": 159, "symmetry": "A1g", "allowed_in": "Raman", "gruneisen_parameter": 1.1, "slope_cm-1_per_GPa": 0.9, "kinetic_energy_and_motion": "Al 70%, C 15%"}, {"frequency_cm-1": 215, "symmetry": "Eu", "allowed_in": "infrared", "gruneisen_parameter": 1.33, "slope_cm-1_per_GPa": 1.6, "kinetic_energy_and_motion": "Al 72%"}, {"frequency_cm-1": 216, "symmetry": "Eg", "allowed_in": "Raman", "gruneisen_parameter": 1.32, "slope_cm-1_per_GPa": 1.6, "kinetic_energy_and_motion": "Al 74%"}, {"frequency_cm-1": 266, "symmetry": "Eg", "allowed_in": "Raman", "gruneisen_parameter": 1.25, "slope_cm-1_per_GPa": 1.8, "kinetic_energy_and_motion": "Al 86%"}, {"frequency_cm-1": 266, "symmetry": "A1g", "allowed_in": "Raman", "gruneisen_parameter": 1.13, "slope_cm-1_per_GPa": 1.6, "kinetic_energy_and_motion": "Zr 60%, Al 32%"}, {"frequency_cm-1": 277, "symmetry": "A2u", "allowed_in": "infrared", "gruneisen_parameter": 1.4, "slope_cm-1_per_GPa": 2.1, "kinetic_energy_and_motion": "Al 76%, C 19%"}, {"frequency_cm-1": 279, "symmetry": "Eu", "allowed_in": "infrared", "gruneisen_parameter": 0.73, "slope_cm-1_per_GPa": 1.1, "kinetic_energy_and_motion": "Al 73%, C 27%"}, {"frequency_cm-1": 288, "symmetry": "Eg", "allowed_in": "Raman", "gruneisen_parameter": 1.01, "slope_cm-1_per_GPa": 1.6, "kinetic_energy_and_motion": "Al 86%"}, {"frequency_cm-1": 349, "symmetry": "A1g", "allowed_in": "Raman", "gruneisen_parameter": 1.77, "slope_cm-1_per_GPa": 3.3, "kinetic_energy_and_motion": "Al 87%"}, {"frequency_cm-1": 365, "symmetry": "A2u", "allowed_in": "infrared", "gruneisen_parameter": 1.41, "slope_cm-1_per_GPa": 2.8, "kinetic_energy_and_motion": "Al 70%, C 24%"}, {"frequency_cm-1": 395, "symmetry": "A2u", "allowed_in": "infrared", "gruneisen_parameter": 0.98, "slope_cm-1_per_GPa": 2.1, "kinetic_energy_and_motion": "Al 74%, C 19%"}, {"frequency_cm-1": 412, "symmetry": "A1g", "allowed_in": "Raman", "gruneisen_parameter": 0.87, "slope_cm-1_per_GPa": 1.9, "kinetic_energy_and_motion": "Al 56%, C 28%, Zr 16%"}, {"frequency_cm-1": 420, "symmetry": "Eu", "allowed_in": "infrared", "gruneisen_parameter": 2.07, "slope_cm-1_per_GPa": 4.7, "kinetic_energy_and_motion": "C 87%"}, {"frequency_cm-1": 425, "symmetry": "Eu", "allowed_in": "infrared", "gruneisen_parameter": 2.82, "slope_cm-1_per_GPa": 6.5, "kinetic_energy_and_motion": "C 83%, Al 17%; stretches Al–C"}, {"frequency_cm-1": 489, "symmetry": "A1g", "allowed_in": "Raman", "gruneisen_parameter": 0.85, "slope_cm-1_per_GPa": 2.2, "kinetic_energy_and_motion": "Al 78%, C 22%"}, {"frequency_cm-1": 501, "symmetry": "Eg", "allowed_in": "Raman", "gruneisen_parameter": 1.92, "slope_cm-1_per_GPa": 5.2, "kinetic_energy_and_motion": "C 84%, Al 16%; stretches Al–C"}, {"frequency_cm-1": 525, "symmetry": "A2u", "allowed_in": "infrared", "gruneisen_parameter": 1.23, "slope_cm-1_per_GPa": 3.5, "kinetic_energy_and_motion": "C 70%, Al 27%"}, {"frequency_cm-1": 529, "symmetry": "Eu", "allowed_in": "infrared", "gruneisen_parameter": 1.72, "slope_cm-1_per_GPa": 4.9, "kinetic_energy_and_motion": "C 90%; stretches Al–C"}, {"frequency_cm-1": 556, "symmetry": "A2u", "allowed_in": "infrared", "gruneisen_parameter": 1.29, "slope_cm-1_per_GPa": 3.9, "kinetic_energy_and_motion": "C 65%, Al 35%; stretches Al–C"}, {"frequency_cm-1": 568, "symmetry": "A1g", "allowed_in": "Raman", "gruneisen_parameter": 1.02, "slope_cm-1_per_GPa": 3.1, "kinetic_energy_and_motion": "C 62%, Al 38%"}, {"frequency_cm-1": 641, "symmetry": "A2u", "allowed_in": "infrared", "gruneisen_parameter": 0.96, "slope_cm-1_per_GPa": 3.3, "kinetic_energy_and_motion": "C 93%"}, {"frequency_cm-1": 717, "symmetry": "Eu", "allowed_in": "infrared", "gruneisen_parameter": 1.42, "slope_cm-1_per_GPa": 5.5, "kinetic_energy_and_motion": "C 72%, Al 28%; stretches Al–C"}, {"frequency_cm-1": 717, "symmetry": "Eg", "allowed_in": "Raman", "gruneisen_parameter": 1.42, "slope_cm-1_per_GPa": 5.5, "kinetic_energy_and_motion": "C 72%, Al 28%; stretches Al–C"}, {"frequency_cm-1": 729, "symmetry": "A2u", "allowed_in": "infrared", "gruneisen_parameter": 1.36, "slope_cm-1_per_GPa": 5.4, "kinetic_energy_and_motion": "C 87%; stretches Al–C"}, {"frequency_cm-1": 735, "symmetry": "Eu", "allowed_in": "infrared", "gruneisen_parameter": 1.35, "slope_cm-1_per_GPa": 5.4, "kinetic_energy_and_motion": "C 71%, Al 29%; stretches Al–C"}, {"frequency_cm-1": 735, "symmetry": "Eg", "allowed_in": "Raman", "gruneisen_parameter": 1.35, "slope_cm-1_per_GPa": 5.4, "kinetic_energy_and_motion": "C 71%, Al 29%; stretches Al–C"}, {"frequency_cm-1": 780, "symmetry": "A1g", "allowed_in": "Raman", "gruneisen_parameter": 1.26, "slope_cm-1_per_GPa": 5.3, "kinetic_energy_and_motion": "C 84%, Al 16%; stretches Al–C"}, {"frequency_cm-1": 822, "symmetry": "A2u", "allowed_in": "infrared", "gruneisen_parameter": 1.23, "slope_cm-1_per_GPa": 5.5, "kinetic_energy_and_motion": "C 88%; stretches Al–C"}, {"frequency_cm-1": 869, "symmetry": "A1g", "allowed_in": "Raman", "gruneisen_parameter": 1.23, "slope_cm-1_per_GPa": 5.8, "kinetic_energy_and_motion": "C 76%, Al 24%; stretches Al–C"}], "bulk_modulus_GPa": 185, "percent_change_of_axes_for_1_percent_of_volume": {"a": 0.32, "c": 0.35}}, "ground_state": {"method": "r²SCAN", "program": "dft", "energy_above_hull_meV_per_atom": 18, "magnetic_order": "none"}, "notes_on_the_results": {"notes": ["If it's really a metal, free electrons largely hide the infrared lines.", "A separate calculation of its harmonic spectrum, by frozen waves, found no imaginary mode at its own wavevectors."]}, "run_times": {"this_property": ["r²SCAN relaxation in a fixed cell, 5 runs (18 atoms, 450 k-points): from 14 s (2 steps) to 31 s (4 steps) on 16 vCPUs (Intel Xeon), summing to 2.1 min.", "r²SCAN DFPT Γ-point phonons with their ground state, 3 runs (18 atoms, 450 k-points): 8.8 to 24 min each on 16 vCPUs, summing to 51 min.", "Together these used 14 vCPU-hours."]}}